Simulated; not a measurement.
{"formula": "BaPtAs", "space_group": "I4_1md", "property": "orbital make-up of the electronic states", "method": {"name": "r²SCAN+rVV10, with Löwdin's projections of the states", "program": "our DFT code", "known_error": "In our tests on 61 crystals, our DFT code and VASP agreed within 0.05 eV on a centre and 1 point on a share nine times in ten, but another choice of orbitals often changes a share by 10 to 60% of itself, and typically moves a centre by 0.1 eV, or by 0.3 for an early metal's d and 0.7 for a metal's p."}, "notes": ["Our DFT code projects the states on free atoms' orbitals, made orthogonal by Löwdin's method, and our own script averages over energy, so counts and shares are approximate.", "A shell's centre is the mean energy of the middle 80% of its filled states, over all its element's atoms, and its marks are the means around their 10% and 90% points. Its count includes its share of the bonds, so a formally empty shell has one too.", "Energies are from the Fermi level, and states are counted down to −12 eV, or −17 for Ba 5p, As 4s and As 4p. A shell may have gaps between its marks, so its centre is a mean and needn't be a level. Weight in a distant band can pull a mark far out, and the centre too.", "Densities of states are of both spins, and are converged to about 5%, except beside narrow peaks and in dips. Those at the Fermi level are averaged over about 0.1 eV, so beside a steep edge they take in its tail.", "The rest of the states lies in shells that aren't named, such as most elements' outer s, or in no orbital, as between the atoms. Most metals' empty p shells aren't projected on, so their neighbours' counts and shares take in part of that weight.", "The empty d shell of Ba is projected on for the shares, and not for the counts.", "The d shell of Ba is wide enough to take in part of the neighbours' states, so its weight at the Fermi level can be too high.", "These states are calculated without spin–orbit coupling, which would split Ba 5p and Pt 5d."], "values": {"filled_shells": {"Ba 5p": {"electrons_per_atom": 6.0, "centre_eV": -13.04, "lower_mark_eV": -13.5, "upper_mark_eV": -11.6}, "Pt 5d": {"electrons_per_atom": 9.2, "centre_eV": -2.96, "lower_mark_eV": -4.6, "upper_mark_eV": -1.5}, "As 4s": {"electrons_per_atom": 1.7, "centre_eV": -10.92, "lower_mark_eV": -12.8, "upper_mark_eV": -6.5}, "As 4p": {"electrons_per_atom": 4.1, "centre_eV": -2.94, "lower_mark_eV": -5.4, "upper_mark_eV": -0.5}}, "states_at_the_fermi_level_per_eV_per_atom": 0.5, "mean_states_per_eV_per_atom_in_ranges_from_the_fermi_level": {"−1.5 to 0 eV": 0.66, "−0.3 to 0 eV": 0.57, "0 to 0.3 eV": 0.45, "0 to 1.5 eV": 0.31}, "shares_at_the_fermi_level_percent": {"As 4p": 45, "Pt 5d": 29, "Ba 5d": 18, "As 4s": 1, "the rest": 7}, "states_at_the_fermi_level_per_eV_per_atom_of_its_element": {"Ba 5d": 0.26, "Pt 5d": 0.43, "As 4s": 0.018, "As 4p": 0.67}}, "structure": {"cell": {"a": 4.469, "c": 15.066}, "sites": [["Ba", "4a", 0, 0, 0], ["Pt", "4a", 0, 0, 0.4145], ["As", "4a", 0, 0, 0.5814]], "relaxed_in": "r²SCAN+rVV10", "starting_structure": "a calculated one from the Alexandria database"}, "ground_state": {"method": "r²SCAN+rVV10", "program": "our DFT code", "energy_above_hull_meV_per_atom": 37, "magnetic_order": "none"}, "notes_on_the_results": {"notes": ["Within 1.5 eV of the Fermi level the density of states, per eV and atom and averaged over about 0.1 eV, is highest (0.99) at −1.00 eV. It stays above half of that from −1.48 to −0.48 eV. Within 1.5 eV of the Fermi level it is lowest (0.064) at +1.05 eV.", "The remaining notes are on the crystal's structure and ground state.", "The crystal lies 37 meV per atom above another structure of this formula, one from the Materials Project in space group P2_13."]}, "run_times": {"this_property": ["Our DFT code, r²SCAN+rVV10 single point with density of states, 2 runs (6 atoms, 8×8×8 k-mesh, 15×15×15 k-mesh for the density of states): 50 to 55 s each on 16 vCPUs (Intel Xeon).", "Of these, the runs added for the analysis of the shells (methods run: r²SCAN+rVV10) used 13 vCPU-minutes.", "Of these, the runs added for the analysis of the Fermi level (methods run: r²SCAN+rVV10) used 15 vCPU-minutes.", "A calculation may also rest on runs that weren't added for it."]}}